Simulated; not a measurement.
{"formula": "YPd15In4", "space_group": "P4/mmm", "property": "Bader charges", "method": {"name": "r²SCAN, with Bader's analysis of the density", "program": "our DFT code", "known_error": "In our tests on over 100 crystals, our DFT code's and VASP's mean charges of an element differed by 0.01 e in the median, and by about 0.3 e at most, in perchlorates, where our DFT code's match a calculation with all the electrons."}, "notes": ["Sites are numbered by element in the order of the structure's list, and are given only where an element's atoms differ by 0.05 e or more.", "A Bader charge is not an oxidation state: in a salt it's usually smaller, and in an alloy it also counts how the atoms share the space.", "Our own script averages the atoms' charges, and gives any maximum of the density on a bond between two like atoms of a non-metal or metalloid to those atoms.", "Electrons between the atoms, as in an electride, count as an atom's unless the density has a maximum there."], "structure": {"cell": {"a": 4.023, "c": 20.061}, "sites": [["Y", "1a", 0, 0, 0], ["Pd", "1c", 0.5, 0.5, 0], ["Pd", "2e", 0, 0.5, 0.5], ["Pd", "2h", 0.5, 0.5, 0.2024], ["Pd", "2h", 0.5, 0.5, 0.4014], ["Pd", "4i", 0, 0.5, 0.1046], ["Pd", "4i", 0, 0.5, 0.3023], ["In", "2g", 0, 0, 0.2044], ["In", "2g", 0, 0, 0.4011]], "relaxed_in": "r²SCAN", "starting_structure": "a calculated one from the Alexandria database"}, "values": {"mean_charges_e": {"Y": 1.73, "Pd": -0.34, "In": 0.85}, "charges_of_unlike_sites_e": {"Pd1": -0.58, "Pd2": -0.29, "Pd3": -0.28, "Pd4": -0.28, "Pd5": -0.42, "Pd6": -0.29}, "mean_basin_volumes_Å3": {"Y": 13.0, "Pd": 16.9, "In": 14.7}}, "ground_state": {"method": "r²SCAN", "program": "our DFT code", "energy_above_hull_meV_per_atom": 25, "magnetic_order": "none"}, "run_times": {"this_property": ["Our DFT code, r²SCAN single point with Bader charges (20 atoms, 676 k-points): 18 s on 16 vCPUs (AMD EPYC)."]}}